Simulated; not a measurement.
{"formula": "NbNi4", "space_group": "Imma", "property": "Bader charges", "method": {"name": "r²SCAN, with Bader's analysis of the density", "program": "our DFT code", "known_error": "In our tests on over 100 crystals, our DFT code's and VASP's mean charges of an element differed by 0.01 e in the median, and by about 0.3 e at most, in perchlorates, where our DFT code's match a calculation with all the electrons."}, "notes": ["A Bader charge is not an oxidation state: in a salt it's usually smaller, and in an alloy it also counts how the atoms share the space.", "Our own script averages the atoms' charges, and gives any maximum of the density on a bond between two like atoms of a non-metal or metalloid to those atoms.", "Electrons between the atoms, as in an electride, count as an atom's unless the density has a maximum there."], "values": {"mean_charges_e": {"Nb": 1.31, "Ni": -0.33}, "mean_basin_volumes_Å3": {"Nb": 12.3, "Ni": 11.6}}, "structure": {"cell": {"a": 3.792, "b": 5.061, "c": 12.279}, "sites": [["Nb", "4e", 0, 0.25, 0.3877], ["Ni", "4a", 0, 0, 0], ["Ni", "4e", 0, 0.25, 0.603], ["Ni", "8h", 0, 0.0171, 0.8055]], "relaxed_in": "r²SCAN", "starting_structure": "a calculated one from the Alexandria database"}, "ground_state": {"method": "r²SCAN", "program": "our DFT code", "energy_above_hull_meV_per_atom": 58, "magnetic_order": "none"}, "run_times": {"this_property": ["Our DFT code, r²SCAN single point with Bader charges (10 atoms, 800 k-points): 60 s on 4 vCPUs (AMD EPYC)."]}}